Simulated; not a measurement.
{"formula": "Ti3BrCl7", "space_group": "P1", "property": "relaxed structure and formation energy", "method": {"name": "r²SCAN+U+rVV10 (U = 1.4 eV on Ti)", "program": "dft", "known_error": "On oxides and halides with a U in our tests, it missed measured formation enthalpies by 0.03 eV per atom and volumes by 2% on average. Its competing phases and elements may have used any of our builds. Put on one zero, their energies agreed within 0.13 meV per atom in nine of ten, but about one magnetic run in fifty ended in another state."}, "notes": ["A learned potential took the relaxation's first steps, and DFT finished it. No distortion of lower symmetry was looked for, except any that an order of spins or orbitals brings, so the crystal may be unstable against one.", "The hull is built from a list of measured and predicted phases of these elements, in the same method. Most of those were relaxed by a learned potential and then loosely by DFT, which in a few left the potential's cell as it was.", "The energies of the metals with a U, and of O₂, F₂ and Cl₂, each have a shift that is fitted to measured formation enthalpies.", "A label such as Ti1 counts that element's sites, in the structure's order.", "The formation energy is relative to Ti's fitted energy, solid Br₂ and Cl₂'s fitted energy.", "Its gap is called direct or indirect in the zone of the magnetic cell, which is twice as large as the crystal's primitive cell and folds its bands.", "In our tests on five chlorides and bromides, the gap in r²SCAN with a U was up to 1.5 eV too narrow.", "r²SCAN+U+rVV10 can choose the wrong magnetic order, or give one to a crystal that really has none.", "With a U, an order of the d orbitals can distort a crystal far more than it really does."], "caution": "Some of these results are doubtful; see the notes after them.", "values": {"formation_energy_eV_per_atom": -1.83, "energy_above_hull_meV_per_atom": 7, "band_gap_eV": 1.0, "gap_is_direct": true, "least_direct_gap_eV": 1.0, "density_g_per_cm3": 2.98, "volume_Å3_per_atom": 23.91, "magnetic_order": "antiferromagnetic", "kind_of_order_is_decided_in_this_method": true, "net_moment_μB_per_formula_unit": 0.0, "dimensions_of_bonding": 2, "is_polar": true, "nearest_neighbours_Å": {"Ti–Cl": 2.39, "Ti–Br": 2.62}, "neighbours": {"Ti1": "5 Cl at 2.45 to 2.54 Å and 1 Br at 2.68 Å [TiCl₅Br octahedron, angles 86 to 94°]", "Ti2 and Ti3": "5 Cl at 2.39 to 2.53 Å and 1 Br at 2.62 to 2.67 Å [TiCl₅Br octahedron, angles 87 to 95°]", "Br": "3 Ti (1 at 2.62, 1 at 2.67 and 1 at 2.68 Å)", "Cl1, Cl2, Cl3, Cl5, Cl6 and Cl7": "2 Ti at 2.39 to 2.50 Å (88 to 98° apart)", "Cl4": "3 Ti (1 at 2.50, 1 at 2.53 and 1 at 2.54 Å)"}, "shortest_distances_of_other_pairs_Å": {"Ti–Ti": 3.37}, "lowest_mixture_of_other_formulas": [{"formula": "TiCl3", "space_group": "P-1", "share_of_atoms": 0.606, "formation_energy_eV_per_atom": -1.898, "structure_is_from": "the Materials Project"}, {"formula": "TiCl2", "space_group": "P-3m1", "share_of_atoms": 0.273, "formation_energy_eV_per_atom": -1.881, "structure_is_from": "the Materials Project"}, {"formula": "TiBr3", "space_group": "P-1", "share_of_atoms": 0.121, "formation_energy_eV_per_atom": -1.432, "structure_is_from": "the Materials Project"}], "energy_above_that_mixture_meV_per_atom": 7}, "structure": {"cell": {"a": 5.943, "b": 7.085, "c": 7.153, "alpha": 60.85, "beta": 89.98, "gamma": 89.83}, "sites": [["Ti", "1a", 0, 0, 0], ["Ti", "1a", 0.0005, 0.0129, 0.4933], ["Ti", "1a", 0.9984, 0.5266, 0.995], ["Br", "1a", 0.7266, 0.183, 0.1648], ["Cl", "1a", 0.221, 0.3402, 0.8498], ["Cl", "1a", 0.2234, 0.3449, 0.3261], ["Cl", "1a", 0.2288, 0.8502, 0.3348], ["Cl", "1a", 0.2527, 0.8467, 0.8204], ["Cl", "1a", 0.7598, 0.679, 0.1563], ["Cl", "1a", 0.7716, 0.6865, 0.6674], ["Cl", "1a", 0.773, 0.1636, 0.665]], "relaxed_in": "r²SCAN+U+rVV10 (U = 1.4 eV on Ti)", "before_relaxation": {"source": "a calculated one from the Alexandria database", "space_group": "P3m1", "cell": {"a": 6.879, "c": 6.892}, "sites": [["Ti", "3d", 0.1469, 0.8531, 0], ["Br", "1a", 0, 0, 0.2777], ["Cl", "1b", "1/3", "2/3", 0.8017], ["Cl", "3d", 0.4976, 0.5024, 0.1857], ["Cl", "3d", 0.837, 0.163, 0.783]]}}, "notes_on_the_results": {"notes": ["The crystal's relaxation began in space group P3m1 with 11 atoms in the primitive cell, and didn't keep that symmetry.", "Through its 1 Br and 5 Cl, each Ti shares edges with 4 Ti.", "The strongest bonds, judged by their lengths, form layers, and the shortest contact between those is Br–Cl at 3.59 Å.", "No other structure of this formula was found to lie lower.", "Against the structure on which the magnetic orders were first compared, the lowest one's relaxation strains the crystal by up to 1.1% and shifts atoms by up to 0.13 Å.", "Occupations of the d shells' natural orbitals, out of 1 for each spin, with U = 1.4 eV on Ti: Ti3, majority 0.98, 0.32, 0.25, 0.19, 0.11 and minority 0.23, 0.19, 0.09, 0.07, 0.05; Ti1, majority 0.92, 0.77, 0.20, 0.16, 0.08 and minority 0.17, 0.15, 0.07, 0.05, 0.04; Ti2, majority 0.98, 0.29, 0.21, 0.13, 0.12 and minority 0.25, 0.20, 0.10, 0.09, 0.06.", "The electrons with a U may settle in several states, and this is the lowest that a search found in this cell. The orbitals with a U have less symmetry than the starting structure, and the atoms were free to follow."]}, "run_times": {"relaxation_and_ground_state": ["The learned potential PET-MAD, first guess at the structure, which DFT may not use (11 atoms): 11 s on 4 vCPUs (AMD EPYC).", "r²SCAN+U+rVV10 single point, 8 runs (11 atoms): from 7 s (4×4×4 k-mesh, light settings) to 18 s (4×4×4 k-mesh, spin-polarised, light settings) on 4 vCPUs (AMD EPYC), summing to 1.8 min.", "r²SCAN+U+rVV10 single point, 41 runs (spin-polarised): from 7 s (22 atoms, 32 k-points, light settings) to 42 s (22 atoms, 72 k-points, light settings) on 16 vCPUs, summing to 9.5 min.", "r²SCAN+U+rVV10 relaxation, 23 runs (spin-polarised): from 10 s (11 atoms, 180 k-points, 2 steps) to 2.8 min (22 atoms, 45 k-points, 18 steps) on 16 vCPUs (AMD EPYC), summing to 16 min.", "r²SCAN+U+rVV10 single point (22 atoms, 32 k-points, spin-polarised, light settings): 31 s on 16 vCPUs (AMD EPYC).", "r²SCAN+U+rVV10 search for the lowest filling of the orbitals (11 atoms, 12 k-points, spin-polarised, light settings): 1.9 min on 4 vCPUs (AMD EPYC).", "r²SCAN+U+rVV10 search for the lowest filling of the orbitals (22 atoms, 8 k-points, spin-polarised, light settings): 2.0 min on 16 vCPUs (AMD EPYC).", "r²SCAN+U+rVV10 single point with band energies, 2 runs (22 atoms, 80 k-points, spin-polarised): 69 s (bands at 53 k-points) and 77 s (bands at 108 k-points) on 16 vCPUs (AMD EPYC).", "Together these used 8.4 vCPU-hours."]}}